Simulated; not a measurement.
{"formula": "Ca2TaVO6", "space_group": "P2_1/c", "property": "orbital make-up of the electronic states", "method": {"name": "r²SCAN+U (U = 1 eV on V), with Löwdin's projections of the states", "program": "our DFT code", "known_error": "In our tests on eleven compounds of Cr to Ni, VASP's U, which acts on other orbitals than our DFT code's, gave the d states 1 to 9 points more of the valence edge, in one made the lowest empty state another band's, and moved the d states' centre up by up to 0.4 eV and the anion's p down by up to 0.6 in the five where those were compared, while another choice of orbitals often changes a share by 10 to 60% of itself."}, "notes": ["Our DFT code projects the states on free atoms' orbitals, made orthogonal by Löwdin's method, and our own script averages over energy, so counts and shares are approximate.", "A shell's centre is the mean energy of the middle 80% of its filled states, over all its element's atoms, and its marks are the means around their 10% and 90% points. Its count includes its share of the bonds, so a formally empty shell has one too.", "What a shell has below the lowest energy that is counted, as in the 2s bands of N, O and F, is left out, so its count can be short.", "Energies are from the valence-band top, and states are counted down to −12 eV. A shell may have gaps between its marks, so its centre is a mean and needn't be a level. Weight in a distant band can pull a mark far out, and the centre too.", "The U lowers the filled states of the shell that it acts on and raises the empty ones, so these figures depend on its size.", "The shares of the highest filled and the lowest empty state are means over any states that are degenerate with them. Those within 0.3 eV can differ, since a flatter band nearby can outweigh that state.", "The rest of the states lies in shells that aren't named, such as most elements' outer s, or in no orbital, as between the atoms. Most metals' empty p shells aren't projected on, so their neighbours' counts and shares take in part of that weight.", "The empty d shell of Ca is projected on for the shares, and not for the counts.", "The d shell of Ca is wide enough to take in part of the neighbours' states, so its weight in the filled states can be too high.", "These states are calculated without spin–orbit coupling, which would split Ta 5d.", "The remaining notes are on the crystal's structure and ground state.", "In our tests on oxides, the gap in r²SCAN with a U missed measured ones by 0.5 eV on average, and was about as often too wide as too narrow.", "r²SCAN+U can choose the wrong magnetic order, or give one to a crystal that really has none."], "caution": "The crystal's structure or ground state is in some doubt; see the notes after the results.", "structure": {"cell": {"a": 5.443, "b": 5.566, "c": 9.422, "beta": 125.26}, "sites": [["Ca", "4e", 0.2629, 0.0476, 0.7509], ["Ta", "2a", 0, 0, 0], ["V", "2d", 0.5, 0, 0.5], ["O", "4e", 0.1625, 0.0257, 0.25], ["O", "4e", 0.2476, 0.7129, 0.0484], ["O", "4e", 0.3382, 0.2066, 0.0443]], "relaxed_in": "r²SCAN+U (U = 1 eV on V)", "starting_structure": "a calculated one from the Alexandria database"}, "values": {"filled_shells": {"Ta 5d": {"electrons_per_atom": 2.4, "centre_eV": -5.46, "lower_mark_eV": -6.3, "upper_mark_eV": -3.6}, "V 3d": {"electrons_per_atom": 3.1, "centre_eV": -2.37, "lower_mark_eV": -5.9, "upper_mark_eV": -0.1}, "O 2p": {"electrons_per_atom": 5.1, "centre_eV": -3.99, "lower_mark_eV": -6.0, "upper_mark_eV": -2.4}}, "shares_within_0.3_eV_of_the_valence_band_top_percent": {"V 3d": 73, "O 2p": 21, "Ta 5d": 3, "Ca 3d": 1, "the rest": 1}, "shares_within_0.3_eV_of_the_conduction_band_bottom_percent": {"V 3d": 78, "O 2p": 10, "Ta 5d": 9, "Ca 3d": 2, "the rest": 1}, "shares_of_the_highest_filled_state_percent": {"V 3d": 75, "O 2p": 22, "Ca 3d": 2, "the rest": 2}, "shares_of_the_lowest_empty_state_percent": {"V 3d": 74, "Ta 5d": 18, "O 2p": 6, "Ca 3d": 2, "the rest": 1}}, "ground_state": {"method": "r²SCAN+U", "program": "our DFT code", "energy_above_hull_meV_per_atom": 0, "magnetic_order": "antiferromagnetic"}, "notes_on_the_results": {"notes": ["The remaining notes are on the crystal's structure and ground state.", "The electrons with a U may settle in several states, and this is the lowest that a search found in this cell."]}, "run_times": {"this_property": ["Our DFT code, r²SCAN+U single point with density of states, 2 runs (40 atoms, 4×4×4 k-mesh, 392-point k-mesh for the density of states, spin-polarised): 5.8 to 6.2 min each on 16 vCPUs (AMD EPYC).", "Of these, the runs added for the analysis of the shells (methods run: r²SCAN+U) used 93 vCPU-minutes.", "Of these, the runs added for the analysis of the band edges (methods run: r²SCAN+U) used 99 vCPU-minutes.", "A calculation may also rest on runs that weren't added for it."]}}